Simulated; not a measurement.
{"material": "amorphous C₆₅H₂₁Si₁₄ at 1.864 g/cm³", "family": "covalent amorphous films", "design": {"base": "C", "second": "H", "second_percent": 21, "third": "Si", "third_percent": 14, "fourth": null, "fourth_percent": 0, "packing": 69}, "nominal_atomic_percent": {"C": 65.0, "H": 21.0, "Si": 14.0}, "method": "One cell of this glass, which learned potentials quenched from the melt and DFT then relaxed. One cell's values scatter about the glass's. Springs hindered gas molecules from forming while it was hot, and where there is Si they also hinder any O from bonding to C or H. The density is an input. So fast a quench leaves far more dangling bonds than a real film has, and the composition may really crystallise or unmix. VASP then calculated the cells in r²SCAN+rVV10 at one k-point, without spin. A cell counts as relaxed if no force is over 0.15 eV/Å. A learned potential proposes how the ions follow a strain or a field, and directions in which it slides are pinned. That can leave one cell's modulus a fifth too high. The moduli are Voigt's averages, an upper bound. Neighbours are counted within 0.4 Å of the sum of their covalent radii but not across four-membered rings, and their means are over the atoms other than hydrogen. The mean bond length averages each kind of bond's median, and leaves out bonds to hydrogen. The formation energy is from the elements' crystals and molecules, whose runs had their own cutoff and k-meshes, with no correction. The electrons' responses are plain r²SCAN's. The spectrum is of independent electrons on a finer mesh, with the empty bands raised by HSE06's shift. The index is at 633 nm, from ε∞ in a finite field, with that spectrum's dispersion. A defect's absorption can pull a cell's index below √ε∞.", "check_against_measurements": {"summary": "Against measurements on deposited films, at their measured densities, this method's mean error, and its root-mean-square error in a change, were: Young's modulus 15% high and 31% (9 cases, and 4 with no value); index 31% high and 76% (10 cases, and 7 with no value); dielectric constant κ 4% low and 23% (13 cases, and 1 with no value). Over amorphous materials of all sorts, they were 1% high and 2% for 50 bond lengths, and 1% high and 13% for 53 coordination numbers. The index did no better than predicting no change. No formation energy or thermal conductivity was compared.", "properties": {"Young's modulus": {"bar": "missed, with an error in a change of 31%, against a bar of 22% and 143% for predicting no change", "least_change_taken_as_resolved": "37%"}, "dielectric constant κ": {"bar": "missed, with an error in a change of 23%, against a bar of 15% and 40% for predicting no change", "least_change_taken_as_resolved": "27%"}, "mean bond length": {"bar": "missed, with an error in a change of 2.7% among films, against a bar of 2% and 22% for predicting no change", "least_change_taken_as_resolved": "4%"}, "mean coordination number": {"bar": "missed, with an error in a change of 13% (15% among films), against a bar of 10% and 69% for predicting no change", "least_change_taken_as_resolved": "17%"}}, "failed": {"refractive index": "an error in a change of 76%, against a bar of 3.5% and 18% for predicting no change"}}, "atoms_in_the_cell": {"C": 74, "H": 24, "Si": 16}, "density_g_per_cm3": 1.864, "youngs_modulus_gpa": 119.645, "mean_coordination": 3.311, "mean_bond_length_angstrom": 1.631, "formation_energy_ev_per_atom": 0.304, "pressure_gpa": -2.279, "bulk_modulus_gpa": 66.119, "shear_modulus_gpa": 49.918, "hse06_gap_between_levels_at_gamma_ev": 0.94, "failures": ["It gave no response to a field. Its ε∞ was very uneven or far too large, as a level in the gap can make it, and is left out."], "structure_from_the_learned_potential": {"cubic_cell_side_angstrom": 10.667, "positions_angstrom": {"C": [[3.334, 7.173, 5.847], [9.247, 8.66, 5.996], [8.519, 0.184, 2.93], [6.538, 2.971, 8.436], [4.695, 6.73, 6.018], [8.43, 1.672, 2.6], [6.065, 6.949, 0.873], [4.6, 4.138, 2.9], [5.555, 3.51, 7.394], [8.169, 10.299, 8.446], [9.196, 5.716, 2.446], [8.143, 4.763, 7.884], [9.143, 6.291, 5.516], [7.098, 2.285, 3.181], [1.494, 7.586, 10.289], [8.77, 1.694, 9.582], [0.278, 8.104, 0.051], [9.752, 10.217, 10.283], [8.009, 0.991, 8.646], [8.218, 4.059, 5.572], [7.816, 3.759, 8.689], [5.925, 4.577, 6.603], [9.933, 7.507, 5.511], [9.481, 4.87, 5.056], [1.493, 8.801, 5.701], [4.523, 1.172, 7.47], [8.433, 7.579, 0.392], [5.147, 6.193, 1.613], [6.859, 5.242, 2.897], [7.459, 9.681, 7.345], [9.756, 0.974, 10.316], [0.731, 7.634, 5.345], [7.825, 6.002, 2.193], [6.488, 8.486, 9.801], [2.285, 1.702, 1.417], [9.38, 4.579, 3.422], [7.915, 8.471, 10.065], [6.137, 10.045, 7.159], [10.473, 3.058, 0.788], [9.478, 3.754, 10.617], [8.709, 9.548, 9.536], [5.797, 0.718, 7.524], [0.616, 2.525, 4.164], [0.226, 9.541, 0.094], [1.282, 1.009, 0.756], [7.82, 6.317, 6.038], [7.424, 4.96, 6.558], [5.678, 7.731, 6.399], [4.956, 5.338, 5.814], [9.821, 7.34, 0.659], [2.712, 8.341, 10.312], [5.977, 2.844, 9.799], [9.776, 10.261, 3.47], [5.536, 5.245, 2.529], [3.944, 10.099, 0.849], [3.991, 7.517, 10.262], [1.406, 10.27, 0.388], [7.105, 7.498, 6.358], [4.289, 2.664, 7.382], [6.961, 1.635, 7.81], [7.974, 8.598, 6.568], [2.676, 9.627, 0.256], [5.207, 9.074, 6.661], [3.449, 0.066, 7.411], [7.455, 10.058, 2.765], [8.704, 3.127, 9.691], [5.836, 2.906, 0.347], [1.005, 10.249, 5.792], [7.458, 6.861, 1.137], [0.059, 1.668, 0.399], [10.142, 6.402, 1.685], [3.843, 9.475, 6.566], [2.904, 8.508, 6.049], [5.54, 7.746, 10.477]], "H": [[10.663, 0.089, 3.06], [2.412, 5.833, 1.409], [0.523, 6.217, 1.882], [9.132, 0.762, 5.901], [6.775, 1.684, 4.039], [3.477, 10.305, 8.431], [2.056, 2.711, 1.729], [0.999, 10.516, 8.54], [9.075, 5.301, 8.02], [4.842, 9.844, 0.3], [0.702, 3.677, 0.891], [6.514, 10.429, 2.384], [3.729, 4.202, 2.236], [1.553, 6.531, 10.042], [7.504, 9.002, 3.0], [3.029, 3.135, 9.95], [9.853, 9.206, 3.192], [3.194, 4.954, 8.356], [7.407, 1.89, 6.841], [9.417, 4.828, 0.032], [8.331, 1.737, 1.511], [6.138, 9.196, 9.079], [3.879, 6.74, 9.502], [8.483, 3.096, 6.003]], "Si": [[0.522, 4.004, 5.343], [3.872, 0.975, 1.894], [2.973, 3.498, 8.512], [3.802, 4.507, 4.619], [7.648, 3.925, 3.828], [3.414, 8.961, 2.326], [9.882, 10.279, 5.373], [1.93, 6.118, 5.173], [5.528, 2.597, 2.136], [1.566, 0.482, 7.331], [1.724, 1.096, 4.665], [1.103, 2.837, 7.319], [3.057, 2.716, 5.871], [10.027, 2.872, 2.858], [3.564, 10.554, 3.933], [3.501, 6.805, 1.292]]}}, "structure_relaxed_by_dft": {"cubic_cell_side_angstrom": 10.667, "positions_angstrom": {"C": [[3.313, 7.208, 5.798], [9.252, 8.657, 6.0], [8.538, 0.159, 2.843], [6.508, 2.982, 8.409], [4.677, 6.759, 5.956], [8.474, 1.664, 2.568], [6.056, 6.951, 0.917], [4.617, 4.119, 2.942], [5.513, 3.536, 7.392], [8.132, 10.325, 8.437], [9.214, 5.686, 2.434], [8.078, 4.818, 7.879], [9.125, 6.294, 5.506], [7.141, 2.274, 3.153], [1.473, 7.611, 10.319], [8.794, 1.731, 9.51], [0.259, 8.138, 0.069], [9.72, 10.259, 10.282], [8.006, 1.018, 8.584], [8.22, 4.06, 5.605], [7.77, 3.787, 8.665], [5.885, 4.594, 6.595], [9.917, 7.507, 5.489], [9.486, 4.868, 5.096], [1.469, 8.79, 5.624], [4.506, 1.193, 7.426], [8.41, 7.586, 0.397], [5.144, 6.196, 1.683], [6.881, 5.232, 2.932], [7.435, 9.688, 7.324], [9.79, 1.011, 10.239], [0.7, 7.624, 5.258], [7.845, 5.984, 2.204], [6.451, 8.511, 9.838], [2.317, 1.691, 1.495], [9.416, 4.559, 3.439], [7.876, 8.493, 10.085], [6.13, 10.073, 7.057], [10.639, 3.128, 0.413], [9.613, 3.817, 10.402], [8.661, 9.597, 9.559], [5.787, 0.75, 7.448], [0.627, 2.472, 4.291], [0.201, 9.569, 0.141], [1.32, 1.027, 0.787], [7.791, 6.335, 5.996], [7.383, 4.985, 6.541], [5.656, 7.782, 6.316], [4.904, 5.371, 5.804], [9.802, 7.346, 0.659], [2.706, 8.346, 10.419], [5.961, 2.833, 9.789], [9.769, 10.214, 3.427], [5.556, 5.232, 2.58], [3.891, 10.004, 1.151], [3.973, 7.527, 10.38], [1.389, 10.278, 0.464], [7.086, 7.529, 6.312], [4.241, 2.69, 7.402], [6.955, 1.664, 7.748], [7.961, 8.61, 6.555], [2.65, 9.592, 0.435], [5.228, 9.137, 6.465], [3.454, 0.065, 7.296], [7.458, 10.069, 2.607], [8.718, 3.149, 9.588], [5.832, 2.886, 0.344], [0.978, 10.227, 5.783], [7.453, 6.85, 1.155], [0.138, 1.729, 0.284], [10.148, 6.381, 1.654], [3.848, 9.648, 6.176], [2.88, 8.532, 5.906], [5.515, 7.763, 10.542]], "H": [[0.01, 0.013, 3.018], [2.391, 5.822, 1.445], [0.538, 6.197, 1.822], [9.11, 0.771, 5.857], [6.817, 1.638, 3.992], [3.584, 10.147, 8.226], [2.131, 2.739, 1.718], [1.079, 10.346, 8.577], [9.012, 5.363, 8.011], [4.823, 9.747, 0.637], [0.764, 3.73, 0.854], [6.531, 10.487, 2.226], [3.763, 4.184, 2.246], [1.527, 6.556, 10.059], [7.474, 8.999, 2.792], [2.994, 3.049, 10.0], [9.826, 9.152, 3.155], [3.083, 4.925, 8.451], [7.4, 1.947, 6.783], [9.563, 4.896, 10.469], [8.443, 1.799, 1.479], [6.077, 9.211, 9.11], [3.84, 6.684, 9.689], [8.508, 3.121, 6.079]], "Si": [[0.539, 4.005, 5.49], [3.886, 0.96, 2.09], [2.912, 3.45, 8.569], [3.724, 4.514, 4.613], [7.67, 3.915, 3.851], [3.417, 8.835, 2.596], [9.86, 10.269, 5.34], [1.887, 6.105, 5.226], [5.545, 2.586, 2.143], [1.557, 0.39, 7.367], [1.763, 1.036, 4.74], [1.029, 2.737, 7.408], [2.985, 2.714, 5.901], [10.031, 2.815, 3.093], [3.676, 10.461, 4.211], [3.489, 6.809, 1.433]]}}, "run_times": ["melt and quenches on learned NEPs in LAMMPS, and an anneal on PET-MAD-S 1.6, 6 runs (114 to 115 atoms): 6,805 to 7,142 s each on 4 vCPUs (AMD EPYC).", "r²SCAN+rVV10 relaxation in VASP, 5 runs (114 to 115 atoms): 392 to 1,123 s each on 16 vCPUs (AMD EPYC, Intel Xeon).", "r²SCAN response to a field in VASP, with no result, 2 runs: 68 to 2,658 s each on 16 vCPUs (AMD EPYC, Intel Xeon).", "r²SCAN+rVV10 elastic constants in VASP, 5 runs (114 to 115 atoms): 553 to 963 s each on 16 vCPUs (AMD EPYC, Intel Xeon).", "HSE06 levels in VASP, 3 runs (114 to 115 atoms): 107 to 240 s each on 16 vCPUs (AMD EPYC).", "r²SCAN optical spectrum in VASP, 3 runs (114 to 115 atoms): 420 to 958 s each on 16 vCPUs (AMD EPYC).", "r²SCAN response to a field in VASP (114 atoms): 1,147 s on 16 vCPUs (Intel Xeon).", "a step, with no result: 10,694 s on 16 vCPUs (AMD EPYC).", "r²SCAN+rVV10 force constants in VASP (114 atoms): 429 s on 16 vCPUs (Intel Xeon)."]}